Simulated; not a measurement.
{"formula": "VNi6Zn5", "space_group": "Cmmm", "property": "optical response and colour of a metal", "method": {"name": "r²SCAN", "program": "dft", "known_error": "In our tests on 21 metals, its reflectance near 633 nm missed the measured one by 4 percentage points in the median, but by 19 to 28 in copper, TiN and AuAl₂, and in an earlier test by 38 in VN."}, "notes": ["The spectrum is that of independent particles, without local fields or spin–orbit coupling. The free electrons' damping isn't calculated, but taken as 0.1 eV. The transitions between bands are smeared by 0.1 eV, and their lifetimes, which would smooth peaks and dips, are left out.", "A reflectance is a flat surface's at normal incidence, and the colour is that of its mirror reflection in daylight. They and ε are means over polarisations. The film is free-standing and has that mean ε, and the sunlight is AM1.5G. The sphere is far smaller than the wavelength, and a value for a range is a mean over photon energy.", "The lowest plasmon is taken as the first energy at which ε₁ rises through zero with an ε₂ under 2, or under 5 if that zero is sharp. The strongest peak of energy loss can lie far higher. Over 8 eV ε₁ often grazes zero, so the plasmon can be many eV wide, and another zero could have counted. Its energy hasn't been tested against measurement."], "structure": {"cell": {"a": 4.122, "b": 12.366, "c": 5.477}, "sites": [["V", "2a", 0, 0, 0], ["Ni", "4l", 0, 0.5, 0.2438], ["Ni", "8n", 0, 0.1628, 0.2497], ["Zn", "2d", 0, 0, 0.5], ["Zn", "4i", 0, 0.3319, 0], ["Zn", "4j", 0, 0.3332, 0.5]], "relaxed_in": "r²SCAN", "starting_structure": "a calculated one from the Alexandria database"}, "values": {"unscreened_plasma_energy_of_free_electrons_eV": 3.51, "least_unscreened_plasma_energy_over_polarisations_eV": 2.4, "polarisation_of_plasmon_and_onset": "along a", "lowest_plasmon_eV": 14.3, "interband_onset_eV": null, "reflectance_percent": {"450 nm": 57, "550 nm": 63, "633 nm": 63, "650 nm": 63}, "permittivity_at_633_nm": {"ε1": -6.3, "ε2": 28}, "interband_ε2": {"0.5 eV": 75, "0.75 eV": 35, "1 eV": 29, "1.25 eV": 36, "1.5 eV": 37, "2 eV": 27, "3 eV": 12, "5 eV": 8.1}, "plasmonic_quality_−ε1/ε2_at_633_nm": 0.22, "colour_CIELAB": {"L*": 83, "a*": -2, "b*": 4, "C*": 5}, "sunlight_absorbed_by_an_opaque_piece_percent": 38, "daylight_through_a_10_nm_film_percent": 18, "width_of_hyperbolic_range_eV": 0.0, "absorption_of_a_small_sphere_in_water_um2_per_um3": {"400 to 700 nm": 15, "700 to 1350 nm": 3.9}, "mean_interband_ε2_from_800_to_2500_nm": 39}, "ground_state": {"method": "r²SCAN", "program": "dft", "energy_above_hull_meV_per_atom": 30, "magnetic_order": "none"}, "notes_on_the_results": {"notes": ["The free electrons' plasma energy is 3.51 eV (4.3 along a, 3.5 along b and 2.4 along c). The plasmon is given for light polarised along a, where the crystal conducts best. That polarisation's ε₁ first rises through zero at 1.08 eV, but with an ε₂ of 29 that is too damped to count as a plasmon. The lowest zero that is sharp, or has little loss, is the plasmon at 14.30 eV.", "Up to 8 eV, the mean ε₂ of the transitions between bands has a local peak of 38 at 1.4 eV. For light polarised along a, the ε₂ of the transitions between bands is already over 1 at 0.3 eV, the lowest energy that is looked at, so no onset is given. A clear window, in which it stays under 1 just above the plasmon, is looked for only where the plasmon lies under 5 eV.", "At 633 nm, depending on the polarisation, it reflects 60% along a, 64% along b and 66% along c, a contrast of 6 points.", "The absorption of a small sphere of it in water has no strong, clear peak between 0.5 and 5 eV, but rises to 63 μm² per μm³ by 5 eV. The sphere's plasmon needs ε₁ near −3.5 and a small ε₂.", "From 1.38 eV to 1.86 eV, ε₁ is negative for one polarisation and positive for another, and that is the widest of several such stretches. But to count as hyperbolic it has to be larger in size than ε₂ in both, and no such range is 0.05 eV wide. Within that stretch it comes nearest at 1.71 eV, where ε is −7.2 + 27i along a, −9.0 + 33i along b and 10 + 37i along c."]}, "run_times": {"this_property": ["r²SCAN single point with independent-particle optics (12 atoms, 432 k-points, 216-point k-mesh for the optics, 174 bands, k·p interpolation between the k-points): 2.8 min on 4 vCPUs (AMD EPYC)."]}}